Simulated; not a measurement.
{"formula": "YMg4Cu2", "space_group": "P4_2/mnm", "property": "optical response and colour of a metal", "method": {"name": "r²SCAN", "program": "dft", "known_error": "In our tests on 21 metals, its reflectance near 633 nm missed the measured one by 4 percentage points in the median, but by 19 to 28 in copper, TiN and AuAl₂, and in an earlier test by 38 in VN."}, "notes": ["The spectrum is that of independent particles, without local fields or spin–orbit coupling. The free electrons' damping isn't calculated, but taken as 0.1 eV. The transitions between bands are smeared by 0.1 eV, and their lifetimes, which would smooth peaks and dips, are left out.", "A reflectance is a flat surface's at normal incidence, and the colour is that of its mirror reflection in daylight. They and ε are means over polarisations. The film is free-standing and has that mean ε, and the sunlight is AM1.5G. The sphere is far smaller than the wavelength, and a value for a range is a mean over photon energy.", "r²SCAN puts the filled d bands of Cu too high, so any transitions from them begin too low, in a true metal by some tenths of an eV.", "The lowest plasmon is taken as the first energy at which ε₁ rises through zero with an ε₂ under 2, or under 5 if that zero is sharp. The strongest peak of energy loss can lie far higher. Over 8 eV ε₁ often grazes zero, so the plasmon can be many eV wide, and another zero could have counted. Its energy hasn't been tested against measurement."], "values": {"unscreened_plasma_energy_of_free_electrons_eV": 5.0, "least_unscreened_plasma_energy_over_polarisations_eV": 4.82, "polarisation_of_plasmon_and_onset": "none, as they are those of the mean ε", "lowest_plasmon_eV": 11.42, "interband_onset_eV": null, "reflectance_percent": {"450 nm": 64, "550 nm": 67, "633 nm": 73, "650 nm": 74}, "permittivity_at_633_nm": {"ε1": -15, "ε2": 13}, "interband_ε2": {"0.5 eV": 95, "0.75 eV": 56, "1 eV": 40, "1.25 eV": 29, "1.5 eV": 24, "2 eV": 12, "3 eV": 8.2, "5 eV": 2.9}, "plasmonic_quality_−ε1/ε2_at_633_nm": 1.2, "colour_CIELAB": {"L*": 86, "a*": 3, "b*": 4, "C*": 5}, "sunlight_absorbed_by_an_opaque_piece_percent": 27, "daylight_through_a_10_nm_film_percent": 32, "width_of_hyperbolic_range_eV": 0.0, "absorption_of_a_small_sphere_in_water_um2_per_um3": {"400 to 700 nm": 20, "700 to 1350 nm": 3.5}, "mean_interband_ε2_from_800_to_2500_nm": 44}, "structure": {"cell": {"a": 8.944, "c": 3.538}, "sites": [["Y", "2a", 0, 0, 0], ["Mg", "8i", 0.179, 0.5859, 0], ["Cu", "4f", 0.3142, 0.3142, 0]], "relaxed_in": "r²SCAN", "starting_structure": "a calculated one from the Alexandria database"}, "ground_state": {"method": "r²SCAN", "program": "dft", "energy_above_hull_meV_per_atom": 41, "magnetic_order": "none"}, "notes_on_the_results": {"notes": ["The free electrons' plasma energy is 5.00 eV (4.8 across c and 5.3 along c). With the transitions between bands, the lowest plasmon lies at 11.42 eV, where the mean ε₁ rises through zero and ε₂, with the free electrons' part, is 0.45.", "The mean ε₂ of the transitions between bands is already over 1 at 0.3 eV, the lowest energy that is looked at, so no onset is given. A clear window, in which it stays under 1 just above the plasmon, is looked for only where the plasmon lies under 5 eV.", "At 633 nm, depending on the polarisation, it reflects 71% across c and 79% along c, a contrast of 8 points.", "The absorption of a small sphere of it in water has no strong, clear peak between 0.5 and 5 eV, but rises to 177 μm² per μm³ by 5 eV. The sphere's plasmon needs ε₁ near −3.5 and a small ε₂."]}, "run_times": {"this_property": ["r²SCAN single point with independent-particle optics (14 atoms, 216 k-points, 184 bands, k·p interpolation between the k-points): 3.3 min on 4 vCPUs (Intel Xeon)."]}}